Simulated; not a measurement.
{"formula": "Na4SnSe4", "space_group": "P-42_1c", "property": "dielectric response", "method": {"name": "r²SCAN perturbation theory for the field, and r²SCAN+rVV10 finite displacements for the vibrations, at 0 K", "program": "dft", "known_error": "In our tests against measurements, in r²SCAN, electronic permittivities of main-group and closed-shell compounds were typically 4% too high (65 crystals), and static ones under 20 were 4% off (85, mostly measured at room temperature)."}, "notes": ["The indices and the reflectance, at normal incidence, hold well below the gap and above the vibrations, and the polarisability is by Clausius and Mossotti's relation. A single permittivity is a mean over directions, and the single index and the reflectance follow from the mean electronic permittivity. The principal indices are listed lowest first, and the birefringence is their spread.", "Tensors have x along a and y in the plane of a and b, and a Born tensor is that of the atom at its site's listed position, with a row for each direction of the field.", "The listed frequencies are harmonic, at Γ and transverse, with each degenerate set given once. Stability away from Γ wasn't calculated.", "The static permittivity is for a cell that keeps its shape, so it leaves out any part from a piezoelectric strain.", "The values leave out spin–orbit coupling.", "The remaining notes are on the crystal's structure and ground state.", "The gap in r²SCAN+rVV10 is typically 20 to 30% too narrow, by our tests."], "values": {"static_permittivity": 8.25, "electronic_permittivity": 4.45, "ionic_permittivity": 3.8, "refractive_index": 2.11, "principal_refractive_indices": [2.096, 2.115, 2.115], "birefringence": 0.019, "reflectance_below_the_gap": 0.127, "electronic_polarisability_Å3_per_formula_unit": 30.3, "static_permittivity_tensor": [[8.84, 0, 0], [0, 8.84, 0], [0, 0, 7.06]], "electronic_permittivity_tensor": [[4.47, 0, 0], [0, 4.47, 0], [0, 0, 4.39]], "born_charges_e": [{"site": "Na", "mean": 1.11, "tensor": [[1.28, 0.08, 0.12], [0.05, 0.92, -0.01], [-0.22, 0.16, 1.14]]}, {"site": "Sn", "mean": 2.69, "tensor": [[2.92, -0.05, 0], [0.05, 2.92, 0], [0, 0, 2.24]]}, {"site": "Se", "mean": -1.79, "tensor": [[-1.54, 0.27, 0.03], [0.15, -2.12, -0.38], [0.06, -0.29, -1.7]]}], "infrared_active_frequencies_cm-1": [42, 69, 82, 96, 96, 105, 116, 127, 130, 135, 145, 148, 156, 181, 194, 196, 232, 233, 245], "permittivity_that_each_adds": [0.08, 0.48, 0.02, 0.0, 0.01, 0.0, 0.02, 0.21, 0.45, 0.08, 0.7, 0.16, 0.25, 0.39, 0.41, 0.12, 0.27, 0.12, 0.01], "other_optical_frequencies_cm-1": [66, 67, 82, 85, 95, 104, 112, 116, 131, 150, 166, 166, 172, 178, 192, 194, 196, 200, 241], "highest_polar_longitudinal_frequency_cm-1": 253}, "structure": {"cell": {"a": 8.089, "c": 7.264}, "sites": [["Na", "8e", 0.0917, 0.3042, 0.4713], ["Sn", "2a", 0, 0, 0], ["Se", "8e", 0.0983, 0.7565, 0.8083]], "relaxed_in": "r²SCAN+rVV10", "starting_structure": "a calculated one from the Materials Project"}, "ground_state": {"method": "r²SCAN+rVV10", "program": "dft", "energy_above_hull_meV_per_atom": 0, "magnetic_order": "none"}, "notes_on_the_results": {"notes": ["Of the 3.80 that the ions add to the mean permittivity, 0.70 comes from the vibration at 145 cm⁻¹ (kinetic energy 88% Na and 12% Se), 0.48 from that at 69 cm⁻¹ (78% Se and 21% Na) and 0.45 from that at 130 cm⁻¹ (73% Na and 26% Se). The polar vibrations' mean frequency, weighted by what each adds and taken over inverse squares, is 126 cm⁻¹. That leaves out those under 69 cm⁻¹, which together add only 0.08.", "The lowest optical vibration's kinetic energy is 63% Se and 27% Sn, and the highest one's 49% Sn and 42% Se."]}, "run_times": {"this_property": ["r²SCAN+rVV10 finite-difference Γ-point phonons with their ground state (18 atoms, 36 k-points): 2.1 min on 16 vCPUs (AMD EPYC).", "r²SCAN DFPT permittivity and Born charges with their ground state (18 atoms, 36 k-points, further k-points of its own for the field's response): 35 s on 16 vCPUs (AMD EPYC).", "Together these used 42 vCPU-minutes."]}}